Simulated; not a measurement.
{"formula": "V3Ga", "space_group": "Pm-3n", "property": "relaxed structure and ground state", "method": {"name": "rev-vdW-DF2", "program": "VASP 6.6.1", "in_general": "The crystal is relaxed with density functional theory in VASP, a plane-wave PAW code, using rev-vdW-DF2, a nonlocal van der Waals functional, with spin. DFT starts from a learned potential's guess (PET-MAD or PET-OMat) where that lies near the starting structure, and from the starting structure too where the guess goes far. A few collinear magnetic orders are tried wherever a moment survives, and the relaxation keeps the starting symmetry unless such an order lowers it. All this is at 0 K, for perfectly ordered crystals, without zero-point energy, spin–orbit coupling or a Hubbard U. VASP gives the energies, forces and stresses, and our own optimiser moves the atoms and the cell, with the stress corrected for the finite cutoff."}, "structure": {"cell": {"a": 4.751}, "sites": [["V", "6c", 0.25, 0, 0.5], ["Ga", "2a", 0, 0, 0]], "relaxed_in": "rev-vdW-DF2", "starting_structure": "a calculated one from the Materials Project", "before_relaxation": {"space_group": "Pm-3n", "cell": {"a": 4.764}, "sites": [["V", "6c", 0.25, 0, 0.5], ["Ga", "2a", 0, 0, 0]]}}, "values": {"volume_Å3_per_atom": 13.41, "density_g_per_cm3": 6.89, "formation_energy_eV_per_atom": -0.172, "band_gap_eV": 0.0, "magnetic_order": "none"}, "notes_on_the_results": {"notes": ["Relaxed V₃Ga: space group Pm-3n, 8 atoms in the primitive cell, 13.41 Å³ per atom, 6.89 g/cm³", "Neighbours: V has 10 V (2 at 2.38 and 8 at 2.91 Å) and 4 Ga at 2.66 Å. Ga has 12 V at 2.66 Å [icosahedron].", "Formation energy: −0.172 eV per atom, from bcc V (space group Im-3m) and α-Ga (space group Cmce).", "Magnetism: no moments. No lower state came from starting with parallel or opposed spins. The first, coarse run had moments, which died in the relaxation.", "Band gap (rev-vdW-DF2): none, so it is a metal. The density of states at the Fermi level, averaged over about 0.1 eV, is 2.15 per eV per atom."]}, "run_times": {"this_calculation": ["VASP, rev-vdW-DF2 single point, 8 runs (8 atoms): from 30 s (256 k-points, light settings) to 2.2 min (256 k-points, spin-polarised, light settings) on 16 vCPUs, summing to 11 min.", "VASP, rev-vdW-DF2 single point, 3 runs (16 atoms, 128 k-points, spin-polarised, light settings): 3.1 to 4.8 min each on 32 vCPUs (AMD EPYC), summing to 11 min.", "The learned potential PET-OMat, finite-difference Hessian to precondition DFT's relaxation, 2 runs (8 atoms): 7 to 11 s each on 4 vCPUs.", "VASP, rev-vdW-DF2 relaxation, 2 runs (8 atoms, 256 k-points, spin-polarised, 3 steps): 4.0 to 5.7 min each on 16 vCPUs (AMD EPYC).", "VASP, rev-vdW-DF2 single point with band energies (8 atoms, 500 k-points, bands at 72 k-points): 1.7 min on 16 vCPUs (AMD EPYC).", "Together these used 12 vCPU-hours."]}}